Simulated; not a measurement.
{"formula": "EuPS3", "space_group": "P2_1/c", "property": "lattice thermal conductivity", "of": {"temperature_K": 600}, "method": {"name": "the phonons' Boltzmann equation with three-phonon, four-phonon and isotope scattering but none by spins, and wave-like tunnelling between branches, on forces from r²SCAN", "program": "The DFT code, phono3py 4.13 and FourPhonon 1.3, with our own scripts for the force constants", "known_error": "In our test of r²SCAN near 300 K on 7 crystals with such strongly damped phonons, it was typically a factor of 1.4 from the measured value, and mostly too low. None of those was a metal or a magnet, or held hydrogen."}, "notes": ["The conductivity is a mean over directions, for the perfect lattice as it is at 0 K, whether or not that survives to this temperature.", "The force constants were fitted to the forces in 70 randomly displaced supercells, with Born charges found by perturbation theory with PBEsol+U, on the crystal as relaxed in that, with a U of 8.8 eV on Eu.", "The forces are those of the ferromagnetic state that was calculated, at 0 K. Heat that the spins carry is left out, and so is their scattering of phonons. That scattering would lower the lattice's part, above all where the spins are disordered. In our test at 300 K, MnF₂, MnO and MnTe, and NiO and Fe₂O₃ with a U, came out at 0.7 to 1.4 times their measured conductivities, but Cr₂O₃ at 3.4 times.", "The strongest bonds set the cubic forces' share, which says little of a loosely held atom.", "The carriers' medians are weighted by the heat that each mode carries, and that of the free path needn't be the product of the other two. These medians follow whichever modes still carry the heat, so more scattering can raise them.", "Branches are counted from the lowest at each wavevector.", "The phonons' mesh has 315 wavevectors, and a listed mode's share of the heat is that of all its equivalent wavevectors together. The modes nearest Γ also stand for the longer waves that the mesh misses, so their shares, and those of the lowest frequencies, depend on the mesh.", "Tunnelling between branches is in the conductivity, and is left out of the shares of the heat and of the medians.", "An element's sites are numbered in the order in which the structure lists them.", "The heat capacity and the diffusivity too are the vibrations' alone.", "Wavevectors q are in the reciprocal axes of the conventional cell.", "The remaining notes are on the crystal's structure and ground state.", "r²SCAN can make the volume of a compound of divalent Eu 5% too small.", "r²SCAN puts europium's filled 4f states too high, so the real gap may be much wider than r²SCAN's.", "r²SCAN can choose the wrong magnetic order, or give one to a crystal that really has none."], "caution": "Some of these results are doubtful; see the notes after them.", "values": {"conductivity_W_per_m_K": 0.86, "conductivity_by_axis_W_per_m_K": {"a": 0.78, "b": 0.89, "c": 0.91}, "principal_conductivities_W_per_m_K": [0.77, 0.89, 0.94], "isotopically_pure_conductivity_W_per_m_K": 0.86, "conductivity_in_100_nm_grains_W_per_m_K": 0.67, "conductivity_by_axis_within_one_100_nm_grain_W_per_m_K": {"a": 0.6, "b": 0.68, "c": 0.73}, "frequency_below_which_heat_is_carried_in_100_nm_grains_cm-1": {"50%": 33, "90%": 59}, "percent_of_heat_by_the_lowest_three_branches_in_100_nm_grains": 84, "lattice_thermal_diffusivity_mm2_per_s": 0.51, "isochoric_heat_capacity_MJ_per_m3_K": 1.7, "heat_carriers": {"median_free_path_nm": 25, "median_speed_km_per_s": 2.1, "median_lifetime_ps": 11, "percent_of_heat_capacity_that_carries_half_the_heat": 0.32}, "frequency_below_which_heat_is_carried_cm-1": {"50%": 27, "90%": 53}, "percent_of_heat_by_frequency_cm-1": {"0 to 20": 22, "20 to 30": 31, "30 to 40": 23, "40 to 50": 12, "50 to 60": 5, "60 to 70": 2, "70 to 80": 1, "over 80": 4}, "percent_of_heat_by_branch": {"1": 30, "2": 26, "3": 33, "4": 2, "5": 2, "6": 1, "7 to 60": 6}, "modes_that_carry_the_most_heat": [{"branch": 3, "at": "q = (0, 1/7, 0)", "equivalent_wavevectors": 2, "frequency_cm-1": 23, "speed_km_per_s": 3.5, "lifetime_ps": 31, "percent_of_heat": 5.5}, {"branch": 3, "at": "q = (0, 0, 1/5)", "equivalent_wavevectors": 2, "frequency_cm-1": 27, "speed_km_per_s": 3.7, "lifetime_ps": 19, "percent_of_heat": 3.8}, {"branch": 3, "at": "q = (1/9, 0, −1/5)", "equivalent_wavevectors": 2, "frequency_cm-1": 25, "speed_km_per_s": 3.9, "lifetime_ps": 16, "percent_of_heat": 3.4}, {"branch": 3, "at": "q = (1/9, 1/7, 0)", "equivalent_wavevectors": 4, "frequency_cm-1": 35, "speed_km_per_s": 3.5, "lifetime_ps": 11, "percent_of_heat": 3.3}, {"branch": 3, "at": "q = (1/9, 0, 0)", "equivalent_wavevectors": 2, "frequency_cm-1": 25, "speed_km_per_s": 3.6, "lifetime_ps": 17, "percent_of_heat": 3.2}, {"branch": 1, "at": "q = (1/9, 0, −1/5)", "equivalent_wavevectors": 2, "frequency_cm-1": 12, "speed_km_per_s": 2.0, "lifetime_ps": 57, "percent_of_heat": 3.1}, {"branch": 1, "at": "q = (0, 1/7, 0)", "equivalent_wavevectors": 2, "frequency_cm-1": 14, "speed_km_per_s": 2.1, "lifetime_ps": 44, "percent_of_heat": 3.0}, {"branch": 2, "at": "q = (1/9, 1/7, −1/5)", "equivalent_wavevectors": 4, "frequency_cm-1": 20, "speed_km_per_s": 2.4, "lifetime_ps": 19, "percent_of_heat": 2.6}], "heat_capacity_weighted_anharmonic_linewidth_percent_of_frequency": 5.3, "cubic_forces_at_classical_thermal_displacements_percent_of_harmonic": 24, "four_phonon_percent_of_heat_carrying_phonons_scattering": 12, "tunnelling_percent_of_conductivity": 18}, "structure": {"cell": {"a": 6.634, "b": 7.555, "c": 11.288, "beta": 124.29}, "sites": [["Eu", "4e", 0.2073, 0.1163, 0.2494], ["P", "4e", 0.132, 0.6071, 0.0661], ["S", "4e", 0.0856, 0.1989, 0.9397], ["S", "4e", 0.2812, 0.6874, 0.9599], ["S", "4e", 0.369, 0.4995, 0.2609]], "relaxed_in": "r²SCAN", "starting_structure": "a measured one from the Crystallography Open Database"}, "ground_state": {"method": "r²SCAN", "program": "dft", "energy_above_hull_meV_per_atom": 0, "magnetic_order": "ferromagnetic"}, "notes_on_the_results": {"notes": ["The direction of the lowest principal value lies 13° from a.", "The conductivity would be 12% higher without four-phonon scattering, and unchanged in the relaxation-time approximation.", "Our own correction for the longest sound waves, which phono3py's mesh samples poorly, gives 17% of the conductivity.", "The grains' walls are taken to scatter every phonon. The conductivity in grains includes 0.16 W/(m K) of tunnelling, which was calculated again with the walls' scattering added to the modes' widths. The values by axis within one grain include tunnelling.", "Tunnelling isn't calculated again for the mean values without four-phonon scattering and with one isotope of each element, but is held at 0.16 W/(m K).", "By the fitted force constants, the lowest optical mode at Γ is 59 cm⁻¹, moving the atoms mostly along a, with 87% of its kinetic energy on Eu and 12% on S; and the lowest mode of the waves that double the cell, at q = (1/2, 0, 0), is 34 cm⁻¹, with 71% of its kinetic energy on Eu and 22% on S (11% on S3). Under 40 cm⁻¹ the fit can be off by tens of cm⁻¹, and can hide a weak instability. A mode can be low because its atoms are heavy, so these shares needn't show which atom is held most loosely.", "At 600 K its phonons are strongly damped. Heat then also shifts their frequencies, which is left out, and can change the value by a third or more.", "A separate calculation of its harmonic spectrum, by frozen waves, found no imaginary mode at its own wavevectors."]}, "run_times": {"this_property": ["Drawing of randomly displaced supercells: 2 s on 4 vCPUs (AMD EPYC).", "r²SCAN single point, 74 runs (spin-polarised): from 31 s (60 atoms, 6 k-points) to 2.0 min (100 atoms, 9 k-points) on 16 vCPUs, summing to 71 min.", "PBEsol+U single point (20 atoms, 24 k-points, spin-polarised): 18 s on 4 vCPUs (AMD EPYC).", "PBEsol+U single point (20 atoms, 96 k-points, spin-polarised): 17 s on 16 vCPUs (AMD EPYC).", "PBEsol+U relaxation (20 atoms, 24 k-points, spin-polarised, 7 steps): 12 s on 16 vCPUs (AMD EPYC).", "PBEsol+U single point with band energies, 2 runs (20 atoms, 96 k-points, spin-polarised): 20 s (bands at 25 k-points) and 47 s (bands at 75 k-points) on 16 vCPUs (AMD EPYC).", "PBEsol+U DFPT permittivity and Born charges with their ground state (20 atoms, 36 k-points, further k-points of its own for the field's response, spin-polarised): 80 s on 16 vCPUs (AMD EPYC).", "phono3py and FourPhonon, phonon Boltzmann transport with three-phonon scattering and randomly sampled four-phonon processes, after a fit of force constants to given forces (20 atoms, 315 three-phonon q-points): 4.4 min on 16 vCPUs (AMD EPYC).", "Together these used 21 vCPU-hours."]}}